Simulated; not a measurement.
{"formula": "Cs2RhCl6", "space_group": "Fm-3m", "property": "Bader charges", "method": {"name": "r²SCAN+rVV10, with Bader's analysis of the density", "program": "our DFT code", "known_error": "In our tests on over 100 crystals, our DFT code's and VASP's mean charges of an element differed by 0.01 e in the median, and by about 0.3 e at most, in perchlorates, where our DFT code's match a calculation with all the electrons."}, "notes": ["A Bader charge is not an oxidation state: in a salt it's usually smaller, and in an alloy it also counts how the atoms share the space.", "Our own script averages the atoms' charges, and gives any maximum of the density on a bond between two like atoms of a non-metal or metalloid to those atoms.", "The remaining notes are on the crystal's structure and ground state.", "Without a U, the gap in r²SCAN+rVV10 of a compound with moments on an open d shell can be several times too narrow.", "r²SCAN+rVV10 can choose the wrong magnetic order, or give one to a crystal that really has none."], "caution": "The crystal's structure or ground state is in some doubt; see the notes after the results.", "values": {"mean_charges_e": {"Cs": 0.87, "Rh": 1.18, "Cl": -0.49}, "mean_basin_volumes_Å3": {"Cs": 34.4, "Rh": 12.6, "Cl": 29.0}}, "structure": {"cell": {"a": 10.092}, "sites": [["Cs", "8c", 0.25, 0.25, 0.25], ["Rh", "4a", 0, 0, 0], ["Cl", "24e", 0.231, 0, 0]], "relaxed_in": "r²SCAN+rVV10", "starting_structure": "a calculated one, made by putting other elements into a structure from the Materials Project or the Crystallography Open Database and relaxing it with the learned potential PET-OMat"}, "ground_state": {"method": "r²SCAN+rVV10", "program": "our DFT code", "energy_above_hull_meV_per_atom": 0, "magnetic_order": "ferromagnetic"}, "notes_on_the_results": {"notes": ["The remaining notes are on the crystal's structure and ground state.", "A distortion to a lower symmetry strains the crystal by up to 0.5%, which is averaged out in the structure that is given.", "The ground state leaves out spin–orbit coupling, which is strong on Rh, and can change or remove the moments, and with them the order and any gap."]}, "run_times": {"this_property": ["Our DFT code, r²SCAN+rVV10 single point with Bader charges (9 atoms, 196 k-points, spin-polarised): 16 s on 16 vCPUs (Intel Xeon)."]}}